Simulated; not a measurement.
{"formula": "PdV2O6", "space_group": "C2/c", "property": "dielectric response", "method": {"name": "r²SCAN perturbation theory, at 0 K", "program": "dft", "known_error": "In our tests against measurements, in r²SCAN, electronic permittivities over 5, in transition metals' compounds, were typically 16% too high (12 crystals), and static ones under 20 in those compounds were 13% off (10, mostly measured at room temperature)."}, "notes": ["In our tests on crystals that have gaps under 1.5 eV and no Pb or Bi, the electronic permittivity was up to 40% off.", "The indices and the reflectance, at normal incidence, hold well below the gap and above the vibrations, and the polarisability is by Clausius and Mossotti's relation. A single permittivity is a mean over directions, and the single index and the reflectance follow from the mean electronic permittivity. The principal indices are listed lowest first, and the birefringence is their spread.", "Tensors have x along a and y in the plane of a and b, and a Born tensor is that of the atom at its site's listed position, with a row for each direction of the field. An element's sites are numbered in the structure's order.", "The listed frequencies are harmonic, at Γ and transverse, with each degenerate set given once. Stability away from Γ wasn't calculated."], "caution": "Some of these results are doubtful; see the notes after them.", "values": {"static_permittivity": 10.3, "electronic_permittivity": 6.13, "ionic_permittivity": 4.14, "refractive_index": 2.48, "principal_refractive_indices": [2.261, 2.505, 2.647], "birefringence": 0.386, "reflectance_below_the_gap": 0.18, "electronic_polarisability_Å3_per_formula_unit": 18.9, "static_permittivity_tensor": [[9.58, 0, -0.9], [0, 8.17, 0], [-0.9, 0, 13.1]], "electronic_permittivity_tensor": [[6.99, 0, -0.18], [0, 6.28, 0], [-0.18, 0, 5.13]], "born_charges_e": [{"site": "Pd", "mean": 1.94, "tensor": [[2.62, 0, -0.07], [0, 1.82, 0], [0.01, 0, 1.37]]}, {"site": "V", "mean": 4.83, "tensor": [[4.35, 0.82, -0.37], [0.99, 4.08, 0.06], [-0.44, 0.25, 6.04]]}, {"site": "O1", "mean": -1.63, "tensor": [[-3.58, -0.22, -0.27], [-1.49, -0.46, -0.12], [-0.1, -0.05, -0.83]]}, {"site": "O2", "mean": -1.82, "tensor": [[-1.35, -2.26, 0.13], [-0.99, -3.24, 0.1], [0.04, -0.1, -0.88]]}, {"site": "O3", "mean": -2.34, "tensor": [[-0.73, -0.31, 0.55], [-0.2, -1.28, 1.55], [0.49, 2.28, -5.02]]}], "infrared_active_frequencies_cm-1": [104, 123, 144, 160, 174, 208, 221, 242, 247, 287, 325, 336, 365, 394, 420, 480, 508, 560, 637, 841, 844, 875, 946, 947], "permittivity_that_each_adds": [0.01, 0.11, 0.0, 0.01, 0.25, 0.02, 0.0, 0.08, 0.06, 0.75, 0.0, 0.0, 0.0, 0.08, 0.02, 0.05, 0.02, 0.0, 1.6, 0.57, 0.02, 0.43, 0.04, 0.02], "other_optical_frequencies_cm-1": [44, 78, 104, 115, 125, 129, 144, 153, 197, 223, 238, 278, 290, 325, 345, 365, 387, 450, 462, 535, 580, 638, 793, 844, 859, 933, 964], "highest_polar_longitudinal_frequency_cm-1": 986}, "structure": {"cell": {"a": 10.116, "b": 8.434, "c": 5.916, "beta": 96.75}, "sites": [["Pd", "4e", 0, 0.0607, 0.25], ["V", "8f", 0.1991, 0.4038, 0.2287], ["O", "8f", 0.1351, 0.1081, 0.7385], ["O", "8f", 0.1426, 0.2191, 0.2374], ["O", "8f", 0.1453, 0.4905, 0.9598]], "relaxed_in": "r²SCAN", "starting_structure": "a calculated one from the Alexandria database"}, "ground_state": {"method": "r²SCAN", "program": "dft", "energy_above_hull_meV_per_atom": 21, "magnetic_order": "none"}, "notes_on_the_results": {"notes": ["The k-mesh may be coarse for the vibrations. It wasn't refined further, since a small error in their forces would change the static permittivity by under 4%.", "The least direct gap is only 0.80 eV in r²SCAN, whose gaps are usually too narrow, so the electronic permittivity and the figures that grow with it may be too large. In our tests r²SCAN's ε∞ was 7% above measurement in GaAs, but 29% in Cu₂O, whose band edge has d states.", "Of the 4.14 that the ions add to the mean permittivity, 1.60 comes from the vibration at 637 cm⁻¹ (kinetic energy 82% O and 17% V), 0.75 from that at 287 cm⁻¹ (77% O and 22% V) and 0.57 from that at 841 cm⁻¹ (69% O and 31% V). The lowest vibration that adds 0.1 or more is at 123 cm⁻¹ (67% O, 19% Pd and 14% V), and adds 0.11. The polar vibrations' mean frequency, weighted by what each adds and taken over inverse squares, is 345 cm⁻¹.", "The lowest optical vibration's kinetic energy is 46% O, 39% Pd and 16% V, and the highest one's 84% O and 16% V.", "The structure's symmetry forbids piezoelectricity.", "The remaining notes are on the crystal's structure and ground state.", "Learned potentials relaxed some other structures of this formula and put them higher, and DFT didn't calculate them, so one may still be lower.", "In our tests on compounds of Rh, Ir, Pd, Pt or Au with oxygen or a halogen, so narrow a gap in r²SCAN was typically 45 to 65% narrower than HSE06's, which may itself be too wide."]}, "run_times": {"this_property": ["r²SCAN DFPT Γ-point phonons, permittivity and Born charges with their ground state (18 atoms, 180 k-points, further k-points of its own for the field's response): 1.8 min on 16 vCPUs (AMD EPYC)."]}}